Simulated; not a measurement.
{"material": "amorphous InLaO₃ on GaN", "family": "amorphous insulators on GaN and silicon carbide", "design": {"channel": "GaN", "host": "La", "guest": "In", "share": 0.5, "nitrogen": 0}, "what": "one periodic stack of amorphous InLaO₃ and GaN(0001), with two interfaces", "formula": "Ga120In21La21H18N120O72", "method": "Quenched from the melt with the learned potential PET-MAD, and partly relaxed in r²SCAN with the channel's inner planes held. The barriers use this stack's line-up, HSE06 edges for the channel, and dielectric-dependent PBE0 edges for the vibrating glass. The channel is two mirrored halves, whose backs are capped with hydrogen and face each other across a gap.", "check_against_measurements": {"summary": "Barriers for holes were compared with 18 photoemission values from three groups, mostly of simple oxides on GaN. A change of insulator within one group's values was 0.63 eV off, against 1.03 eV for predicting no change, but among the metal oxides alone it was hardly better than predicting no change. Barriers for electrons failed the same check (1.6 eV off, no better than no change), and oxynitrides, the interface's own dipole and the other properties are unchecked.", "properties": {"barrier for holes": {"bar": "missed, with an error in a change of 0.63 eV, where 0.5 was allowed and predicting no change gives 1.03", "least_change_taken_as_resolved": "0.65 eV"}}, "failed": {"barrier for electrons": "an error in a change of 1.63 eV, against a bar of 0.50 and 1.60 for predicting no change"}}, "known_limit": "Against 12 measured cases on GaN and SiC, ten of this method's conduction edges were within about 0.8 eV, as often high as low. MgO's was about 3 eV too low, and that of an oxide of Al and Ti 1.5 eV too high. So a change in the barrier for electrons between insulators was no better than predicting none.", "caveats": ["By our own rule, a cell is partly crystallised if its cations' strongest Bragg peak is over half a perfect crystal's. Glassy ones have 0.15 to 0.4 of it, and some lie between.", "The hybrid's gaps of these glasses can miss those of real films by about 2 eV either way. Silica's is 9.9 eV against a measured 8.9 (Afanas'ev and Stesmans, 2000), and MgO's barriers on GaN are 2.3 eV for holes and 0.1 for electrons, against a measured 1.2 and 2.8 (Supardan and colleagues, 2019)."], "against_photoemission": "This very pair wasn't compared. In the check's La₂O₃ on GaN, the barrier for holes is 0.97 eV below one group's measured value. This design may miss by another amount.", "quench_ps": 13.8, "partly_crystallised": false, "strongest_bragg_peak_of_the_cations": 0.216, "barriers_ev": {"electrons": -0.21, "holes": 0.889}, "r2scan_gap_at_one_k_point_ev": 1.933, "largest_force_left_ev_angstrom": 0.082, "structure_from_learned_potential": {"lattice_angstrom": [[9.567, 5.524, 0.0], [-9.567, 5.524, 0.0], [0.0, 0.0, 47.975]], "sites_fractional": [["Ga", 0.9962, 0.4989, 0.5747], ["Ga", 0.1722, 0.8346, 0.584], ["Ga", 0.0038, 0.0018, 0.5836], ["Ga", 0.1692, 0.3417, 0.5842], ["Ga", 0.341, 0.6668, 0.5848], ["Ga", 0.3354, 0.1691, 0.5841], ["Ga", 0.5034, 0.5014, 0.5836], ["Ga", 0.6722, 0.8322, 0.5867], ["Ga", 0.507, 0.0013, 0.5858], ["Ga", 0.6656, 0.33, 0.5851], ["Ga", 0.8413, 0.6634, 0.5869], ["Ga", 0.8347, 0.1639, 0.5855], ["N", 0.169, 0.6652, 0.5712], ["N", 0.3387, 0.0023, 0.5717], ["N", 0.1691, 0.1718, 0.5717], ["N", 0.3366, 0.5012, 0.5702], ["N", 0.5058, 0.8345, 0.5721], ["N", 0.5017, 0.3329, 0.571], ["N", 0.6761, 0.6678, 0.5723], ["N", 0.8358, 0.9989, 0.5715], ["N", 0.6707, 0.1671, 0.5714], ["N", 0.8285, 0.4962, 0.5699], ["N", 0.0045, 0.8343, 0.5716], ["N", 0.9983, 0.3318, 0.5703], ["Ga", 0.1698, 0.669, 0.5297], ["Ga", 0.335, 0.001, 0.5309], ["Ga", 0.1672, 0.1672, 0.5307], ["Ga", 0.3339, 0.5002, 0.5303], ["Ga", 0.5017, 0.8341, 0.5313], ["Ga", 0.5001, 0.3333, 0.5306], ["Ga", 0.6684, 0.6676, 0.5314], ["Ga", 0.8329, 0.9991, 0.531], ["Ga", 0.6671, 0.1667, 0.531], ["Ga", 0.8296, 0.4997, 0.5293], ["Ga", 0.9999, 0.833, 0.531], ["Ga", 0.9994, 0.3301, 0.5294], ["N", 0.0, 0.5, 0.5174], ["N", 0.1667, 0.8333, 0.5174], ["N", 0.0, 0.0, 0.5174], ["N", 0.1667, 0.3333, 0.5174], ["N", 0.3333, 0.6667, 0.5174], ["N", 0.3333, 0.1667, 0.5174], ["N", 0.5, 0.5, 0.5174], ["N", 0.6667, 0.8333, 0.5174], ["N", 0.5, 0.0, 0.5174], ["N", 0.6667, 0.3333, 0.5174], ["N", 0.8333, 0.6667, 0.5174], ["N", 0.8333, 0.1667, 0.5174], ["Ga", 0.0, 0.5, 0.4766], ["Ga", 0.1667, 0.8333, 0.4766], ["Ga", 0.0, 0.0, 0.4766], ["Ga", 0.1667, 0.3333, 0.4766], ["Ga", 0.3333, 0.6667, 0.4766], ["Ga", 0.3333, 0.1667, 0.4766], ["Ga", 0.5, 0.5, 0.4766], ["Ga", 0.6667, 0.8333, 0.4766], ["Ga", 0.5, 0.0, 0.4766], ["Ga", 0.6667, 0.3333, 0.4766], ["Ga", 0.8333, 0.6667, 0.4766], ["Ga", 0.8333, 0.1667, 0.4766], ["N", 0.1667, 0.6667, 0.4632], ["N", 0.3333, 1.0, 0.4632], ["N", 0.1667, 0.1667, 0.4632], ["N", 0.3333, 0.5, 0.4632], ["N", 0.5, 0.8333, 0.4632], ["N", 0.5, 0.3333, 0.4632], ["N", 0.6667, 0.6667, 0.4632], ["N", 0.8333, 1.0, 0.4632], ["N", 0.6667, 0.1667, 0.4632], ["N", 0.8333, 0.5, 0.4632], ["N", 0.0, 0.8333, 0.4632], ["N", 1.0, 0.3333, 0.4632], ["Ga", 0.1667, 0.6667, 0.4224], ["Ga", 0.3333, 1.0, 0.4224], ["Ga", 0.1667, 0.1667, 0.4224], ["Ga", 0.3333, 0.5, 0.4224], ["Ga", 0.5, 0.8333, 0.4224], ["Ga", 0.5, 0.3333, 0.4224], ["Ga", 0.6667, 0.6667, 0.4224], ["Ga", 0.8333, 1.0, 0.4224], ["Ga", 0.6667, 0.1667, 0.4224], ["Ga", 0.8333, 0.5, 0.4224], ["Ga", 0.0, 0.8333, 0.4224], ["Ga", 1.0, 0.3333, 0.4224], ["N", 0.0, 0.5, 0.4091], ["N", 0.1667, 0.8333, 0.4091], ["N", 0.0, 0.0, 0.4091], ["N", 0.1667, 0.3333, 0.4091], ["N", 0.3333, 0.6667, 0.4091], ["N", 0.3333, 0.1667, 0.4091], ["N", 0.5, 0.5, 0.4091], ["N", 0.6667, 0.8333, 0.4091], ["N", 0.5, 0.0, 0.4091], ["N", 0.6667, 0.3333, 0.4091], ["N", 0.8333, 0.6667, 0.4091], ["N", 0.8333, 0.1667, 0.4091], ["Ga", 0.0, 0.5, 0.3683], ["Ga", 0.1667, 0.8333, 0.3683], ["Ga", 0.0, 0.0, 0.3683], ["Ga", 0.1667, 0.3333, 0.3683], ["Ga", 0.3333, 0.6667, 0.3683], ["Ga", 0.3333, 0.1667, 0.3683], ["Ga", 0.5, 0.5, 0.3683], ["Ga", 0.6667, 0.8333, 0.3683], ["Ga", 0.5, 0.0, 0.3683], ["Ga", 0.6667, 0.3333, 0.3683], ["Ga", 0.8333, 0.6667, 0.3683], ["Ga", 0.8333, 0.1667, 0.3683], ["N", 0.1667, 0.6667, 0.355], ["N", 0.3333, 1.0, 0.355], ["N", 0.1667, 0.1667, 0.355], ["N", 0.3333, 0.5, 0.355], ["N", 0.5, 0.8333, 0.355], ["N", 0.5, 0.3333, 0.355], ["N", 0.6667, 0.6667, 0.355], ["N", 0.8333, 1.0, 0.355], ["N", 0.6667, 0.1667, 0.355], ["N", 0.8333, 0.5, 0.355], ["N", 0.0, 0.8333, 0.355], ["N", 1.0, 0.3333, 0.355], ["H", 0.3333, 1.0, 0.3337], ["H", 0.1667, 0.1667, 0.3337], ["H", 0.3333, 0.5, 0.3337], ["H", 0.5, 0.8333, 0.3337], ["H", 0.6667, 0.6667, 0.3337], ["H", 0.6667, 0.1667, 0.3337], ["H", 0.8333, 0.5, 0.3337], ["H", 0.0, 0.8333, 0.3337], ["H", 1.0, 0.3333, 0.3337], ["Ga", 0.0027, 0.5037, 0.0003], ["Ga", 0.1642, 0.8357, 0.0018], ["Ga", 0.0023, 0.0067, 0.9992], ["Ga", 0.1672, 0.3365, 0.0002], ["Ga", 0.3322, 0.6642, 0.0017], ["Ga", 0.3383, 0.1629, 0.9991], ["Ga", 0.4967, 0.4938, 0.9984], ["Ga", 0.6679, 0.8342, 0.0007], ["Ga", 0.4973, 0.9941, 0.9976], ["Ga", 0.6651, 0.3298, 0.0023], ["Ga", 0.8313, 0.6703, 0.0024], ["Ga", 0.8334, 0.1671, 0.9992], ["N", 0.1667, 0.6686, 0.0139], ["N", 0.3353, 0.9981, 0.0136], ["N", 0.1716, 0.1692, 0.0123], ["N", 0.3343, 0.4988, 0.0138], ["N", 0.4999, 0.8327, 0.0133], ["N", 0.4992, 0.332, 0.0135], ["N", 0.6609, 0.663, 0.0134], ["N", 0.8348, 0.0015, 0.0133], ["N", 0.6635, 0.1609, 0.0129], ["N", 0.8336, 0.5014, 0.0134], ["N", 0.9981, 0.838, 0.0139], ["N", 0.9994, 0.3352, 0.0132], ["Ga", 0.1667, 0.6668, 0.0545], ["Ga", 0.3347, 0.0004, 0.054], ["Ga", 0.1677, 0.1669, 0.0535], ["Ga", 0.3338, 0.4996, 0.0541], ["Ga", 0.5002, 0.8341, 0.0539], ["Ga", 0.4993, 0.3335, 0.0541], ["Ga", 0.6648, 0.6657, 0.0541], ["Ga", 0.8339, 0.0004, 0.0539], ["Ga", 0.666, 0.1647, 0.0537], ["Ga", 0.8338, 0.5001, 0.0543], ["Ga", 0.0, 0.8347, 0.0545], ["Ga", 0.9999, 0.3333, 0.0539], ["N", 0.0, 0.5, 0.0675], ["N", 0.1667, 0.8333, 0.0675], ["N", 0.0, 0.0, 0.0675], ["N", 0.1667, 0.3333, 0.0675], ["N", 0.3333, 0.6667, 0.0675], ["N", 0.3333, 0.1667, 0.0675], ["N", 0.5, 0.5, 0.0675], ["N", 0.6667, 0.8333, 0.0675], ["N", 0.5, 0.0, 0.0675], ["N", 0.6667, 0.3333, 0.0675], ["N", 0.8333, 0.6667, 0.0675], ["N", 0.8333, 0.1667, 0.0675], ["Ga", 0.0, 0.5, 0.1083], ["Ga", 0.1667, 0.8333, 0.1083], ["Ga", 0.0, 0.0, 0.1083], ["Ga", 0.1667, 0.3333, 0.1083], ["Ga", 0.3333, 0.6667, 0.1083], ["Ga", 0.3333, 0.1667, 0.1083], ["Ga", 0.5, 0.5, 0.1083], ["Ga", 0.6667, 0.8333, 0.1083], ["Ga", 0.5, 0.0, 0.1083], ["Ga", 0.6667, 0.3333, 0.1083], ["Ga", 0.8333, 0.6667, 0.1083], ["Ga", 0.8333, 0.1667, 0.1083], ["N", 0.1667, 0.6667, 0.1216], ["N", 0.3333, 1.0, 0.1216], ["N", 0.1667, 0.1667, 0.1216], ["N", 0.3333, 0.5, 0.1216], ["N", 0.5, 0.8333, 0.1216], ["N", 0.5, 0.3333, 0.1216], ["N", 0.6667, 0.6667, 0.1216], ["N", 0.8333, 1.0, 0.1216], ["N", 0.6667, 0.1667, 0.1216], ["N", 0.8333, 0.5, 0.1216], ["N", 0.0, 0.8333, 0.1216], ["N", 1.0, 0.3333, 0.1216], ["Ga", 0.1667, 0.6667, 0.1624], ["Ga", 0.3333, 1.0, 0.1624], ["Ga", 0.1667, 0.1667, 0.1624], ["Ga", 0.3333, 0.5, 0.1624], ["Ga", 0.5, 0.8333, 0.1624], ["Ga", 0.5, 0.3333, 0.1624], ["Ga", 0.6667, 0.6667, 0.1624], ["Ga", 0.8333, 1.0, 0.1624], ["Ga", 0.6667, 0.1667, 0.1624], ["Ga", 0.8333, 0.5, 0.1624], ["Ga", 0.0, 0.8333, 0.1624], ["Ga", 1.0, 0.3333, 0.1624], ["N", 0.0, 0.5, 0.1758], ["N", 0.1667, 0.8333, 0.1758], ["N", 0.0, 0.0, 0.1758], ["N", 0.1667, 0.3333, 0.1758], ["N", 0.3333, 0.6667, 0.1758], ["N", 0.3333, 0.1667, 0.1758], ["N", 0.5, 0.5, 0.1758], ["N", 0.6667, 0.8333, 0.1758], ["N", 0.5, 0.0, 0.1758], ["N", 0.6667, 0.3333, 0.1758], ["N", 0.8333, 0.6667, 0.1758], ["N", 0.8333, 0.1667, 0.1758], ["Ga", 0.0, 0.5, 0.2165], ["Ga", 0.1667, 0.8333, 0.2165], ["Ga", 0.0, 0.0, 0.2165], ["Ga", 0.1667, 0.3333, 0.2165], ["Ga", 0.3333, 0.6667, 0.2165], ["Ga", 0.3333, 0.1667, 0.2165], ["Ga", 0.5, 0.5, 0.2165], ["Ga", 0.6667, 0.8333, 0.2165], ["Ga", 0.5, 0.0, 0.2165], ["Ga", 0.6667, 0.3333, 0.2165], ["Ga", 0.8333, 0.6667, 0.2165], ["Ga", 0.8333, 0.1667, 0.2165], ["N", 0.1667, 0.6667, 0.2299], ["N", 0.3333, 1.0, 0.2299], ["N", 0.1667, 0.1667, 0.2299], ["N", 0.3333, 0.5, 0.2299], ["N", 0.5, 0.8333, 0.2299], ["N", 0.5, 0.3333, 0.2299], ["N", 0.6667, 0.6667, 0.2299], ["N", 0.8333, 1.0, 0.2299], ["N", 0.6667, 0.1667, 0.2299], ["N", 0.8333, 0.5, 0.2299], ["N", 0.0, 0.8333, 0.2299], ["N", 1.0, 0.3333, 0.2299], ["H", 0.3333, 1.0, 0.2511], ["H", 0.1667, 0.1667, 0.2511], ["H", 0.3333, 0.5, 0.2511], ["H", 0.5, 0.8333, 0.2511], ["H", 0.6667, 0.6667, 0.2511], ["H", 0.6667, 0.1667, 0.2511], ["H", 0.8333, 0.5, 0.2511], ["H", 0.0, 0.8333, 0.2511], ["H", 1.0, 0.3333, 0.2511], ["O", 0.1424, 0.3564, 0.6216], ["O", 0.1428, 0.3731, 0.724], ["O", 0.8893, 0.3844, 0.6689], ["O", 0.9557, 0.8066, 0.8551], ["O", 0.4243, 0.2963, 0.8969], ["In", 0.3595, 0.0157, 0.6441], ["O", 0.6707, 0.5719, 0.8619], ["La", 0.3595, 0.4133, 0.7142], ["O", 0.3263, 0.6555, 0.9632], ["O", 0.6753, 0.8511, 0.768], ["O", 0.5233, 0.0198, 0.6241], ["O", 0.6799, 0.823, 0.6251], ["O", 0.9255, 0.2577, 0.8485], ["La", 0.0492, 0.1323, 0.8572], ["O", 0.4574, 0.625, 0.8492], ["O", 0.8713, 0.0045, 0.8227], ["La", 0.4162, 0.798, 0.8658], ["La", 0.1098, 0.5447, 0.6416], ["La", 0.9193, 0.9976, 0.7751], ["O", 0.8316, 0.7236, 0.7325], ["O", 0.3296, 0.1736, 0.6236], ["O", 0.0239, 0.1252, 0.6742], ["O", 0.0119, 0.0248, 0.96], ["La", 0.1007, 0.3889, 0.771], ["O", 0.702, 0.1795, 0.7247], ["La", 0.8049, 0.5669, 0.6946], ["O", 0.5986, 0.918, 0.8398], ["La", 0.5502, 0.1673, 0.9307], ["In", 0.108, 0.4667, 0.8487], ["O", 0.8675, 0.2127, 0.7763], ["In", 0.4481, 0.4562, 0.8705], ["O", 0.2581, 0.6486, 0.676], ["O", 0.9058, 0.6448, 0.6214], ["O", 0.3337, 0.3533, 0.6681], ["O", 0.6684, 0.8328, 0.9623], ["O", 0.6689, 0.3284, 0.9637], ["La", 0.6324, 0.9224, 0.7231], ["In", 0.8374, 0.9853, 0.6491], ["O", 0.443, 0.3347, 0.8323], ["O", 0.8371, 0.1524, 0.6233], ["O", 0.7866, 0.4727, 0.9055], ["La", 0.0421, 0.9595, 0.7094], ["O", 0.0575, 0.7269, 0.7142], ["In", 0.7603, 0.3245, 0.7572], ["La", 0.0059, 0.35, 0.9317], ["O", 0.6385, 0.2419, 0.8523], ["O", 0.8838, 0.6971, 0.7955], ["O", 0.0376, 0.1615, 0.9062], ["O", 0.2331, 0.3665, 0.8549], ["La", 0.6826, 0.4411, 0.8198], ["O", 0.1017, 0.9414, 0.76], ["O", 0.3361, 0.1882, 0.7285], ["In", 0.9875, 0.7128, 0.7564], ["La", 0.3092, 0.1725, 0.7765], ["In", 0.2542, 0.7999, 0.6998], ["O", 0.1989, 0.7596, 0.8456], ["O", 0.6157, 0.2527, 0.7895], ["La", 0.796, 0.9999, 0.9284], ["O", 0.017, 0.0066, 0.6227], ["O", 0.3325, 0.6532, 0.6224], ["O", 0.1301, 0.1956, 0.7885], ["In", 0.7063, 0.1962, 0.6486], ["O", 0.4803, 0.4785, 0.9591], ["O", 0.8288, 0.6785, 0.9634], ["O", 0.6637, 0.3319, 0.6231], ["O", 0.8398, 0.1693, 0.9612], ["O", 0.2001, 0.9335, 0.6735], ["O", 0.3685, 0.4203, 0.7687], ["O", 0.3619, 0.1577, 0.9608], ["O", 0.1537, 0.8445, 0.9637], ["In", 0.0206, 0.8323, 0.6424], ["O", 0.6489, 0.4011, 0.7292], ["In", 0.0136, 0.6996, 0.8258], ["La", 0.2773, 0.7876, 0.9354], ["O", 0.0612, 0.7691, 0.9088], ["In", 0.8213, 0.5069, 0.9474], ["In", 0.3714, 0.4727, 0.8131], ["O", 0.883, 0.8242, 0.6726], ["La", 0.6205, 0.6288, 0.756], ["O", 0.8926, 0.0359, 0.7271], ["In", 0.8304, 0.3458, 0.8768], ["In", 0.5014, 0.6608, 0.9447], ["La", 0.7357, 0.1301, 0.8184], ["In", 0.9891, 0.8472, 0.9422], ["O", 0.7209, 0.0393, 0.6762], ["O", 0.9565, 0.5079, 0.7608], ["O", 0.3753, 0.9878, 0.8919], ["La", 0.929, 0.2411, 0.7017], ["O", 0.4681, 0.7445, 0.9091], ["O", 0.4308, 0.9528, 0.7175], ["O", 0.6093, 0.5272, 0.6751], ["O", 0.5931, 0.5893, 0.8039], ["O", 0.4988, 0.5033, 0.6211], ["La", 0.7041, 0.7767, 0.834], ["In", 0.5157, 0.3602, 0.647], ["In", 0.5123, 0.1783, 0.714], ["O", 0.0562, 0.4777, 0.8894], ["O", 0.1649, 0.3444, 0.9617], ["In", 0.4329, 0.1755, 0.8631], ["O", 0.0056, 0.5221, 0.9611], ["O", 0.7619, 0.1934, 0.9083], ["La", 0.4969, 0.6554, 0.6544], ["O", 0.4812, 0.976, 0.9583], ["O", 0.1939, 0.8353, 0.6223], ["O", 0.5205, 0.1882, 0.67], ["O", 0.8368, 0.8238, 0.9107], ["O", 0.2271, 0.0634, 0.85], ["In", 0.1643, 0.8883, 0.8742], ["La", 0.2485, 0.2358, 0.9359], ["In", 0.1722, 0.2126, 0.6433], ["O", 0.5162, 0.671, 0.7155], ["O", 0.911, 0.493, 0.8392], ["O", 0.2106, 0.5245, 0.8106], ["In", 0.8431, 0.6676, 0.8884]]}, "structure_after_r2scan": {"lattice_angstrom": [[9.567, 5.524, 0.0], [-9.567, 5.524, 0.0], [0.0, 0.0, 47.975]], "sites_fractional": [["Ga", 0.9953, 0.4984, 0.575], ["Ga", 0.1707, 0.8337, 0.5842], ["Ga", 0.0017, 0.0007, 0.5839], ["Ga", 0.1677, 0.341, 0.5845], ["Ga", 0.3388, 0.666, 0.5853], ["Ga", 0.3335, 0.1683, 0.5845], ["Ga", 0.5018, 0.5007, 0.584], ["Ga", 0.6699, 0.831, 0.5869], ["Ga", 0.5051, 0.0008, 0.5862], ["Ga", 0.6635, 0.3293, 0.5855], ["Ga", 0.8398, 0.6618, 0.5871], ["Ga", 0.8329, 0.1631, 0.5859], ["N", 0.1681, 0.665, 0.5712], ["N", 0.3373, 0.0019, 0.5718], ["N", 0.1673, 0.1709, 0.5718], ["N", 0.3352, 0.5009, 0.5703], ["N", 0.504, 0.8339, 0.5723], ["N", 0.4998, 0.3321, 0.5712], ["N", 0.6745, 0.6669, 0.5724], ["N", 0.834, 0.9982, 0.5717], ["N", 0.6692, 0.1664, 0.5716], ["N", 0.8272, 0.4951, 0.5701], ["N", 0.0029, 0.8333, 0.5717], ["N", 0.9967, 0.3308, 0.5704], ["Ga", 0.1697, 0.669, 0.5298], ["Ga", 0.335, 0.0011, 0.5311], ["Ga", 0.1671, 0.1673, 0.5309], ["Ga", 0.3338, 0.5002, 0.5305], ["Ga", 0.5015, 0.8342, 0.5315], ["Ga", 0.4999, 0.3332, 0.5308], ["Ga", 0.6682, 0.6675, 0.5316], ["Ga", 0.8326, 0.9991, 0.5312], ["Ga", 0.6669, 0.1666, 0.5313], ["Ga", 0.8293, 0.4995, 0.5296], ["Ga", 0.9997, 0.833, 0.5311], ["Ga", 0.9992, 0.33, 0.5296], ["N", 0.0, 0.5, 0.5174], ["N", 0.1667, 0.8333, 0.5174], ["N", 0.0, 0.0, 0.5174], ["N", 0.1667, 0.3333, 0.5174], ["N", 0.3333, 0.6667, 0.5174], ["N", 0.3333, 0.1667, 0.5174], ["N", 0.5, 0.5, 0.5174], ["N", 0.6667, 0.8333, 0.5174], ["N", 0.5, 0.0, 0.5174], ["N", 0.6667, 0.3333, 0.5174], ["N", 0.8333, 0.6667, 0.5174], ["N", 0.8333, 0.1667, 0.5174], ["Ga", 0.0, 0.5, 0.4766], ["Ga", 0.1667, 0.8333, 0.4766], ["Ga", 0.0, 0.0, 0.4766], ["Ga", 0.1667, 0.3333, 0.4766], ["Ga", 0.3333, 0.6667, 0.4766], ["Ga", 0.3333, 0.1667, 0.4766], ["Ga", 0.5, 0.5, 0.4766], ["Ga", 0.6667, 0.8333, 0.4766], ["Ga", 0.5, 0.0, 0.4766], ["Ga", 0.6667, 0.3333, 0.4766], ["Ga", 0.8333, 0.6667, 0.4766], ["Ga", 0.8333, 0.1667, 0.4766], ["N", 0.1667, 0.6667, 0.4632], ["N", 0.3333, 1.0, 0.4632], ["N", 0.1667, 0.1667, 0.4632], ["N", 0.3333, 0.5, 0.4632], ["N", 0.5, 0.8333, 0.4632], ["N", 0.5, 0.3333, 0.4632], ["N", 0.6667, 0.6667, 0.4632], ["N", 0.8333, 1.0, 0.4632], ["N", 0.6667, 0.1667, 0.4632], ["N", 0.8333, 0.5, 0.4632], ["N", 0.0, 0.8333, 0.4632], ["N", 1.0, 0.3333, 0.4632], ["Ga", 0.1667, 0.6667, 0.4224], ["Ga", 0.3333, 1.0, 0.4224], ["Ga", 0.1667, 0.1667, 0.4224], ["Ga", 0.3333, 0.5, 0.4224], ["Ga", 0.5, 0.8333, 0.4224], ["Ga", 0.5, 0.3333, 0.4224], ["Ga", 0.6667, 0.6667, 0.4224], ["Ga", 0.8333, 1.0, 0.4224], ["Ga", 0.6667, 0.1667, 0.4224], ["Ga", 0.8333, 0.5, 0.4224], ["Ga", 0.0, 0.8333, 0.4224], ["Ga", 1.0, 0.3333, 0.4224], ["N", 0.0, 0.5, 0.4091], ["N", 0.1667, 0.8333, 0.4091], ["N", 0.0, 0.0, 0.4091], ["N", 0.1667, 0.3333, 0.4091], ["N", 0.3333, 0.6667, 0.4091], ["N", 0.3333, 0.1667, 0.4091], ["N", 0.5, 0.5, 0.4091], ["N", 0.6667, 0.8333, 0.4091], ["N", 0.5, 0.0, 0.4091], ["N", 0.6667, 0.3333, 0.4091], ["N", 0.8333, 0.6667, 0.4091], ["N", 0.8333, 0.1667, 0.4091], ["Ga", 0.0, 0.5, 0.3683], ["Ga", 0.1667, 0.8333, 0.3683], ["Ga", 0.0, 0.0, 0.3683], ["Ga", 0.1667, 0.3333, 0.3683], ["Ga", 0.3333, 0.6667, 0.3683], ["Ga", 0.3333, 0.1667, 0.3683], ["Ga", 0.5, 0.5, 0.3683], ["Ga", 0.6667, 0.8333, 0.3683], ["Ga", 0.5, 0.0, 0.3683], ["Ga", 0.6667, 0.3333, 0.3683], ["Ga", 0.8333, 0.6667, 0.3683], ["Ga", 0.8333, 0.1667, 0.3683], ["N", 0.1667, 0.6667, 0.355], ["N", 0.3333, 1.0, 0.355], ["N", 0.1667, 0.1667, 0.355], ["N", 0.3333, 0.5, 0.355], ["N", 0.5, 0.8333, 0.355], ["N", 0.5, 0.3333, 0.355], ["N", 0.6667, 0.6667, 0.355], ["N", 0.8333, 1.0, 0.355], ["N", 0.6667, 0.1667, 0.355], ["N", 0.8333, 0.5, 0.355], ["N", 0.0, 0.8333, 0.355], ["N", 1.0, 0.3333, 0.355], ["H", 0.3333, 1.0, 0.3337], ["H", 0.1667, 0.1667, 0.3337], ["H", 0.3333, 0.5, 0.3337], ["H", 0.5, 0.8333, 0.3337], ["H", 0.6667, 0.6667, 0.3337], ["H", 0.6667, 0.1667, 0.3337], ["H", 0.8333, 0.5, 0.3337], ["H", 0.0, 0.8333, 0.3337], ["H", 1.0, 0.3333, 0.3337], ["Ga", 0.0011, 0.5037, 0.0002], ["Ga", 0.1626, 0.8363, 0.0017], ["Ga", 0.0005, 0.0061, 0.9995], ["Ga", 0.1668, 0.3373, 0.9995], ["Ga", 0.3313, 0.6652, 0.0016], ["Ga", 0.3367, 0.1643, 0.9992], ["Ga", 0.4969, 0.4958, 0.9984], ["Ga", 0.666, 0.8341, 0.0011], ["Ga", 0.4965, 0.9955, 0.9975], ["Ga", 0.6643, 0.3299, 0.0022], ["Ga", 0.8295, 0.6689, 0.003], ["Ga", 0.8325, 0.1669, 0.9993], ["N", 0.1653, 0.6691, 0.0138], ["N", 0.3341, 0.999, 0.0135], ["N", 0.1701, 0.17, 0.0124], ["N", 0.3333, 0.4994, 0.0136], ["N", 0.4986, 0.8339, 0.0135], ["N", 0.4987, 0.333, 0.0135], ["N", 0.6602, 0.6639, 0.0138], ["N", 0.8336, 0.0015, 0.0135], ["N", 0.663, 0.1613, 0.013], ["N", 0.8327, 0.5007, 0.0137], ["N", 0.9966, 0.8377, 0.0142], ["N", 0.9993, 0.3357, 0.0131], ["Ga", 0.1665, 0.6669, 0.0543], ["Ga", 0.3346, 0.0005, 0.0539], ["Ga", 0.1675, 0.1673, 0.0534], ["Ga", 0.3336, 0.4995, 0.054], ["Ga", 0.4999, 0.8343, 0.0539], ["Ga", 0.4992, 0.3336, 0.054], ["Ga", 0.6646, 0.6658, 0.0542], ["Ga", 0.8337, 0.0004, 0.0539], ["Ga", 0.6658, 0.1646, 0.0537], ["Ga", 0.8336, 0.4999, 0.0544], ["Ga", 0.9999, 0.8347, 0.0545], ["Ga", 0.0, 0.3334, 0.0537], ["N", 0.0, 0.5, 0.0675], ["N", 0.1667, 0.8333, 0.0675], ["N", 0.0, 0.0, 0.0675], ["N", 0.1667, 0.3333, 0.0675], ["N", 0.3333, 0.6667, 0.0675], ["N", 0.3333, 0.1667, 0.0675], ["N", 0.5, 0.5, 0.0675], ["N", 0.6667, 0.8333, 0.0675], ["N", 0.5, 0.0, 0.0675], ["N", 0.6667, 0.3333, 0.0675], ["N", 0.8333, 0.6667, 0.0675], ["N", 0.8333, 0.1667, 0.0675], ["Ga", 0.0, 0.5, 0.1083], ["Ga", 0.1667, 0.8333, 0.1083], ["Ga", 0.0, 0.0, 0.1083], ["Ga", 0.1667, 0.3333, 0.1083], ["Ga", 0.3333, 0.6667, 0.1083], ["Ga", 0.3333, 0.1667, 0.1083], ["Ga", 0.5, 0.5, 0.1083], ["Ga", 0.6667, 0.8333, 0.1083], ["Ga", 0.5, 0.0, 0.1083], ["Ga", 0.6667, 0.3333, 0.1083], ["Ga", 0.8333, 0.6667, 0.1083], ["Ga", 0.8333, 0.1667, 0.1083], ["N", 0.1667, 0.6667, 0.1216], ["N", 0.3333, 1.0, 0.1216], ["N", 0.1667, 0.1667, 0.1216], ["N", 0.3333, 0.5, 0.1216], ["N", 0.5, 0.8333, 0.1216], ["N", 0.5, 0.3333, 0.1216], ["N", 0.6667, 0.6667, 0.1216], ["N", 0.8333, 1.0, 0.1216], ["N", 0.6667, 0.1667, 0.1216], ["N", 0.8333, 0.5, 0.1216], ["N", 0.0, 0.8333, 0.1216], ["N", 1.0, 0.3333, 0.1216], ["Ga", 0.1667, 0.6667, 0.1624], ["Ga", 0.3333, 1.0, 0.1624], ["Ga", 0.1667, 0.1667, 0.1624], ["Ga", 0.3333, 0.5, 0.1624], ["Ga", 0.5, 0.8333, 0.1624], ["Ga", 0.5, 0.3333, 0.1624], ["Ga", 0.6667, 0.6667, 0.1624], ["Ga", 0.8333, 1.0, 0.1624], ["Ga", 0.6667, 0.1667, 0.1624], ["Ga", 0.8333, 0.5, 0.1624], ["Ga", 0.0, 0.8333, 0.1624], ["Ga", 1.0, 0.3333, 0.1624], ["N", 0.0, 0.5, 0.1758], ["N", 0.1667, 0.8333, 0.1758], ["N", 0.0, 0.0, 0.1758], ["N", 0.1667, 0.3333, 0.1758], ["N", 0.3333, 0.6667, 0.1758], ["N", 0.3333, 0.1667, 0.1758], ["N", 0.5, 0.5, 0.1758], ["N", 0.6667, 0.8333, 0.1758], ["N", 0.5, 0.0, 0.1758], ["N", 0.6667, 0.3333, 0.1758], ["N", 0.8333, 0.6667, 0.1758], ["N", 0.8333, 0.1667, 0.1758], ["Ga", 0.0, 0.5, 0.2165], ["Ga", 0.1667, 0.8333, 0.2165], ["Ga", 0.0, 0.0, 0.2165], ["Ga", 0.1667, 0.3333, 0.2165], ["Ga", 0.3333, 0.6667, 0.2165], ["Ga", 0.3333, 0.1667, 0.2165], ["Ga", 0.5, 0.5, 0.2165], ["Ga", 0.6667, 0.8333, 0.2165], ["Ga", 0.5, 0.0, 0.2165], ["Ga", 0.6667, 0.3333, 0.2165], ["Ga", 0.8333, 0.6667, 0.2165], ["Ga", 0.8333, 0.1667, 0.2165], ["N", 0.1667, 0.6667, 0.2299], ["N", 0.3333, 1.0, 0.2299], ["N", 0.1667, 0.1667, 0.2299], ["N", 0.3333, 0.5, 0.2299], ["N", 0.5, 0.8333, 0.2299], ["N", 0.5, 0.3333, 0.2299], ["N", 0.6667, 0.6667, 0.2299], ["N", 0.8333, 1.0, 0.2299], ["N", 0.6667, 0.1667, 0.2299], ["N", 0.8333, 0.5, 0.2299], ["N", 0.0, 0.8333, 0.2299], ["N", 1.0, 0.3333, 0.2299], ["H", 0.3333, 1.0, 0.2511], ["H", 0.1667, 0.1667, 0.2511], ["H", 0.3333, 0.5, 0.2511], ["H", 0.5, 0.8333, 0.2511], ["H", 0.6667, 0.6667, 0.2511], ["H", 0.6667, 0.1667, 0.2511], ["H", 0.8333, 0.5, 0.2511], ["H", 0.0, 0.8333, 0.2511], ["H", 1.0, 0.3333, 0.2511], ["O", 0.1377, 0.3547, 0.6217], ["O", 0.1242, 0.3625, 0.7247], ["O", 0.8791, 0.3814, 0.6696], ["O", 0.9366, 0.7999, 0.8555], ["O", 0.4067, 0.2888, 0.8968], ["In", 0.3527, 0.0128, 0.6445], ["O", 0.6508, 0.5678, 0.8612], ["La", 0.3425, 0.4072, 0.7145], ["O", 0.3267, 0.6605, 0.9634], ["O", 0.6664, 0.8431, 0.7708], ["O", 0.5178, 0.0182, 0.6245], ["O", 0.6733, 0.8201, 0.6252], ["O", 0.908, 0.2552, 0.8489], ["La", 0.0377, 0.1321, 0.8553], ["O", 0.4404, 0.62, 0.8486], ["O", 0.852, 0.0015, 0.8233], ["La", 0.399, 0.7901, 0.8654], ["La", 0.1032, 0.5405, 0.6422], ["La", 0.9107, 0.0015, 0.7762], ["O", 0.8235, 0.7229, 0.7322], ["O", 0.3241, 0.1709, 0.6239], ["O", 0.0147, 0.1201, 0.6747], ["O", 0.0085, 0.022, 0.9604], ["La", 0.0855, 0.3889, 0.7714], ["O", 0.6905, 0.1753, 0.7253], ["La", 0.7964, 0.5635, 0.6946], ["O", 0.5772, 0.9127, 0.8387], ["La", 0.5394, 0.1734, 0.9305], ["In", 0.0891, 0.4663, 0.8485], ["O", 0.8538, 0.2104, 0.7767], ["In", 0.4321, 0.4509, 0.8703], ["O", 0.2483, 0.6415, 0.6771], ["O", 0.9023, 0.6421, 0.6217], ["O", 0.3246, 0.3484, 0.6682], ["O", 0.6628, 0.8329, 0.9629], ["O", 0.6691, 0.3269, 0.9639], ["La", 0.6202, 0.9162, 0.7247], ["In", 0.8298, 0.9816, 0.6494], ["O", 0.42, 0.3211, 0.8322], ["O", 0.8318, 0.1503, 0.6239], ["O", 0.7653, 0.4677, 0.9053], ["La", 0.03, 0.9542, 0.7096], ["O", 0.0502, 0.7252, 0.7154], ["In", 0.7466, 0.3209, 0.7577], ["La", 0.9972, 0.3454, 0.9312], ["O", 0.6195, 0.2358, 0.8529], ["O", 0.8624, 0.6924, 0.7955], ["O", 0.0197, 0.1521, 0.9058], ["O", 0.2176, 0.3676, 0.8554], ["La", 0.6614, 0.4317, 0.82], ["O", 0.0893, 0.9407, 0.7615], ["O", 0.3259, 0.1834, 0.7283], ["In", 0.9749, 0.7116, 0.7571], ["La", 0.2983, 0.1727, 0.777], ["In", 0.2447, 0.7959, 0.7001], ["O", 0.1745, 0.7437, 0.8465], ["O", 0.5945, 0.2456, 0.7889], ["La", 0.7786, 0.9959, 0.9283], ["O", 0.0109, 0.0036, 0.623], ["O", 0.3281, 0.6525, 0.6227], ["O", 0.1225, 0.2003, 0.7941], ["In", 0.6976, 0.1919, 0.6487], ["O", 0.4837, 0.4838, 0.9596], ["O", 0.8231, 0.6721, 0.9643], ["O", 0.657, 0.3292, 0.6234], ["O", 0.8397, 0.1662, 0.9615], ["O", 0.1926, 0.9284, 0.674], ["O", 0.3486, 0.4106, 0.7675], ["O", 0.3543, 0.1591, 0.961], ["O", 0.1459, 0.8423, 0.9637], ["In", 0.0159, 0.8301, 0.6425], ["O", 0.6407, 0.4006, 0.73], ["In", 0.9913, 0.6936, 0.8261], ["La", 0.2733, 0.7901, 0.9357], ["O", 0.0423, 0.7601, 0.9095], ["In", 0.8188, 0.5058, 0.9465], ["In", 0.3442, 0.456, 0.8133], ["O", 0.8757, 0.8174, 0.6725], ["La", 0.6111, 0.6209, 0.756], ["O", 0.8781, 0.0289, 0.7278], ["In", 0.813, 0.3426, 0.8771], ["In", 0.4988, 0.6606, 0.9441], ["La", 0.7191, 0.1266, 0.8191], ["In", 0.9749, 0.8411, 0.9424], ["O", 0.7079, 0.0299, 0.6765], ["O", 0.9421, 0.5063, 0.7627], ["O", 0.3572, 0.9789, 0.8922], ["La", 0.9136, 0.2326, 0.7019], ["O", 0.4605, 0.7459, 0.9091], ["O", 0.4211, 0.9484, 0.718], ["O", 0.5989, 0.5232, 0.6758], ["O", 0.565, 0.5696, 0.803], ["O", 0.4941, 0.5013, 0.6214], ["La", 0.6794, 0.7688, 0.8304], ["In", 0.5072, 0.3561, 0.6474], ["In", 0.5017, 0.1738, 0.7143], ["O", 0.0384, 0.4742, 0.8896], ["O", 0.1634, 0.3436, 0.961], ["In", 0.4122, 0.1648, 0.863], ["O", 0.0, 0.5169, 0.9611], ["O", 0.7489, 0.1927, 0.9091], ["La", 0.4916, 0.6529, 0.6545], ["O", 0.4791, 0.9816, 0.9584], ["O", 0.1896, 0.8345, 0.6224], ["O", 0.5124, 0.1844, 0.6703], ["O", 0.8132, 0.8122, 0.9127], ["O", 0.2069, 0.0519, 0.851], ["In", 0.1438, 0.877, 0.8749], ["La", 0.2265, 0.2177, 0.935], ["In", 0.1637, 0.2082, 0.6435], ["O", 0.5043, 0.6685, 0.7175], ["O", 0.8895, 0.4874, 0.8394], ["O", 0.1936, 0.5211, 0.8105], ["In", 0.8197, 0.663, 0.8884]]}, "definitions": "The barrier for holes is the channel's valence edge less the insulator's, and that for electrons is the insulator's conduction edge less the channel's. By our own rule, the glass's valence edge passes over one filled level for every 20 anions, which in oxides usually puts it 0.2 to 0.7 eV under the highest, and with nitrogen can put it further. Its conduction edge passes over up to as many empty levels that are spread over fewer than ten atoms.", "run_times": ["r²SCAN and HSE06 on the channel's crystal (4 atoms): 11 s on 16 vCPUs (Intel Xeon).", "melt, quench and vibrations of the glass with PET-MAD, 6 runs (100 atoms): 862 to 1,964 s each on 4 vCPUs (AMD EPYC, Intel Xeon).", "r²SCAN relaxation of the glass in the DFT code, 6 runs (100 atoms): 172 to 938 s each on 16 vCPUs (AMD EPYC, Intel Xeon).", "levels of the glass in the DFT code, once with HSE06 and twice with dielectric-dependent PBE0, 6 runs (100 atoms): 306 to 519 s each on 16 vCPUs (AMD EPYC, Intel Xeon).", "melt and quench of the insulator on the channel with PET-MAD, 10 runs (282 atoms): 583 to 1,349 s each on 16 vCPUs (AMD EPYC, Intel Xeon).", "r²SCAN relaxation of the stack in the DFT code, 10 runs (372 atoms): 438 to 1,055 s each on 16 vCPUs (AMD EPYC, Intel Xeon)."]}